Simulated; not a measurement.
{"material": "amorphous SiO₂/largely crystalline HfO₂ with an oxide layer of 75% Zr and 25% Pr", "family": "dipole layers between amorphous silica and largely crystalline hafnia", "design": {"dopant": "Pr", "codopant": "Zr", "share": 75}, "added_cations_1e14_per_cm2": {"Pr": 1.81, "Zr": 5.44}, "method": "Learned potentials made this structure. NEP89 quenched the two films, and PET-MAD relaxed them, and then, with every mass set to 25 u, melted the middle of the stack at 5000 K, held it at 3200 K for 4.5 ps, cooled it to 1400 K in 9 ps and then to 100 K, and relaxed it. r²SCAN in our DFT code at 500 eV (PAW, Γ point, dipole correction) then relaxed it for up to 12 steps, towards 0.12 eV/Å. Atoms tagged 0 stayed where the potentials put them, and those tagged 2 moved as one body. The undoped stacks' and crystalline oxides' values were calculated beforehand in our DFT code, with the same PAW files. A threshold shift is the vacuum step of a blank, which is the same stack with a layer of HfO₂, less this stack's. The learned potential is poor for open 4f shells, so it melted La in place of Pr, and only the DFT relaxation tells the two apart. There Pr is trivalent, with its 4f electrons held in the core, so their levels are left out of the gap.", "check_against_measurements": "This method missed its check: for six elements, differences between mean shifts were 0.32 V off, where 0.25 was allowed and predicting no change gives 0.44. That supports a large change's direction, and not its size. The other quantities are unchecked. No measured shift was compared for Pr. No measured shift was compared for Zr.", "limits": "There is no silicon channel, gate metal or fixed charge, and the layer was put at the interface by hand. The potentials have no explicit long-range electrostatics. PET-MAD's energies favour large dipoles more than r²SCAN's do, so it probably exaggerates differences between layers. The slab's free faces can set its gap. The melt's height is fixed by an assumed volume for each oxide, which the added thickness mostly repeats.", "note": "This is one small glass. Its step scatters from glass to glass by 0.6 to 1.2 V, depending on the layer, so only the mean of many is a prediction. A state's shares are as our DFT code divides it among the atoms, and another division would give other shares.", "caution": "Some of these results are doubtful; see the notes after them.", "zero_of_the_shifts": "The blank only adds HfO₂ to HfO₂, which should shift nothing, yet its vacuum step lies 0.26 ± 0.05 V from that of the stack with no layer, for an unknown cause. So the zero of these shifts is unsure by about that much, and those from the blank were mostly more negative than the measured ones.", "threshold_shift_of_all_cells_V": {"mean": -0.261, "standard_error": 0.068, "cells": 128, "mean_from_the_stack_with_no_layer": 0.004}, "r2SCAN": {"vacuum_step_hafnia_less_silica_eV": -2.67, "slab_gap_eV": 3.334, "highest_filled_state_shares": {"Si": 0.04, "O": 0.94, "Hf": 0.0, "Zr": 0.0, "Pr": 0.02}, "lowest_empty_state_shares": {"Si": 0.0, "O": 0.4, "Hf": 0.46, "Zr": 0.1, "Pr": 0.03}, "threshold_shift_V": 0.268, "largest_force_left_eV_per_angstrom": 0.35, "dopants": {"Pr": {"effective_coordination_number": 5.2, "oxygen_bond_angstrom": 2.394, "share_of_its_oxygens_on_Si": 0.55, "share_of_its_oxygens_on_Hf": 0.55}, "Zr": {"effective_coordination_number": 5.13, "oxygen_bond_angstrom": 2.084, "share_of_its_oxygens_on_Si": 0.43, "share_of_its_oxygens_on_Hf": 0.64}}, "Si_O_Si_bridges": 39, "oxygens_on_one_Si": 18, "O_O_bonds": 0}, "structure_from_the_learned_potentials": {"cell_angstrom": [10.5, 10.5, 29.0], "elements": "Si O O O O O Si Si Si O O Si O O O O Si O Si O O Si Si O O O Si O O Si O O Si Si O Si O Si O O Si Si Si O O O O O Si O O O O O O O O O Si O O O Si O Si O Si O O O Si O Hf Hf Hf O O O O O O O O O O O O Hf Hf Hf O O Hf Hf Hf O Hf Hf O Hf Hf O O O O O Hf O O O Hf Hf O Hf O O O Hf O Hf O O O O O O O O Hf O O O O O O Hf Hf Hf O Hf O O O O O O O Zr O O Pr O O Pr Zr Zr O O O O Zr O O Zr O Zr O", "tags": "11100010111010010101100000010100011110001100100101010010101101101001010122221122211221111112112221212121112211112111221221111222221221212221112211111111111111111111111", "positions_angstrom": [[9.796, 6.462, 10.821], [9.114, 5.412, 9.763], [7.273, 9.411, 9.972], [1.648, 9.165, 5.503], [3.771, 7.743, 5.125], [7.476, 1.032, 5.766], [3.841, 3.652, 12.148], [8.667, 5.42, 8.179], [4.031, 4.272, 15.963], [9.095, 10.096, 12.002], [7.132, 2.844, 15.404], [5.131, 8.196, 5.912], [2.957, 2.552, 12.868], [7.151, 5.95, 8.059], [3.136, 3.356, 7.068], [7.37, 5.551, 13.91], [9.757, 3.975, 6.156], [9.292, 6.262, 12.378], [4.71, 3.02, 7.04], [6.803, 3.776, 10.72], [1.981, 4.462, 9.17], [0.182, 9.459, 6.119], [2.316, 7.725, 5.821], [6.136, 0.165, 7.788], [9.752, 8.157, 5.781], [8.655, 4.036, 7.345], [6.038, 0.501, 6.228], [5.131, 4.296, 12.87], [9.465, 2.635, 5.351], [2.307, 5.662, 10.237], [4.958, 1.707, 6.102], [1.26, 6.576, 5.402], [10.224, 6.617, 5.966], [8.076, 6.932, 13.302], [0.524, 4.655, 18.433], [5.799, 2.712, 10.033], [8.972, 3.115, 13.534], [5.891, 5.716, 7.07], [1.317, 1.88, 8.37], [0.708, 3.971, 6.874], [6.099, 10.429, 9.424], [0.142, 3.1, 13.34], [0.189, 0.71, 8.528], [9.818, 6.382, 7.538], [0.187, 1.876, 12.249], [0.458, 9.828, 7.695], [9.933, 0.17, 5.403], [6.616, 1.336, 10.083], [9.016, 1.282, 6.119], [3.044, 5.021, 11.563], [6.062, 6.858, 5.896], [10.403, 0.485, 10.045], [9.345, 1.273, 7.74], [4.539, 5.926, 7.962], [4.398, 2.716, 10.892], [2.402, 7.455, 7.431], [2.912, 8.065, 13.927], [9.585, 5.311, 5.228], [0.038, 0.348, 11.652], [3.21, 6.956, 9.743], [4.741, 8.423, 7.483], [1.218, 6.407, 15.438], [3.737, 9.084, 14.889], [5.104, 2.772, 8.584], [8.254, 8.934, 11.159], [5.697, 9.625, 5.405], [1.774, 3.389, 7.939], [0.917, 6.286, 10.823], [5.662, 4.224, 6.47], [0.483, 2.517, 14.864], [3.788, 7.325, 8.238], [9.376, 7.977, 10.443], [4.305, 4.432, 23.435], [7.806, 9.684, 23.453], [6.055, 1.767, 22.339], [7.805, 0.652, 22.061], [2.501, 7.479, 20.177], [1.19, 2.122, 17.885], [6.057, 8.39, 23.823], [4.306, 3.179, 21.85], [7.809, 8.434, 21.868], [4.349, 10.401, 14.077], [0.866, 4.513, 13.198], [6.053, 5.579, 23.868], [6.052, 0.333, 23.875], [4.138, 6.655, 18.392], [7.73, 4.52, 18.117], [4.515, 8.263, 19.717], [5.697, 0.572, 18.663], [5.635, 1.341, 14.926], [5.94, 2.029, 20.226], [4.305, 0.651, 22.053], [6.116, 6.059, 18.24], [2.238, 5.958, 18.503], [4.305, 9.686, 23.45], [0.805, 0.653, 22.054], [0.805, 4.433, 23.441], [9.601, 0.596, 18.104], [4.308, 8.431, 21.867], [7.618, 3.126, 19.555], [7.804, 4.432, 23.439], [2.619, 4.544, 19.901], [2.555, 0.336, 23.871], [8.442, 9.244, 17.742], [9.426, 9.945, 19.924], [7.443, 6.708, 16.732], [2.557, 7.022, 22.348], [9.552, 3.14, 23.814], [2.72, 4.455, 17.005], [3.821, 9.93, 18.881], [4.207, 3.246, 19.795], [0.545, 8.57, 19.799], [9.558, 8.392, 23.824], [7.795, 8.652, 19.694], [9.576, 2.392, 19.974], [6.13, 8.262, 18.148], [7.806, 5.907, 22.055], [9.554, 1.77, 22.343], [5.398, 4.92, 16.633], [9.557, 7.023, 22.349], [2.557, 5.58, 23.868], [9.446, 7.363, 20.173], [6.136, 9.768, 20.142], [7.609, 1.389, 18.481], [2.518, 1.95, 20.257], [2.556, 3.14, 23.806], [0.801, 3.18, 21.857], [9.556, 0.335, 23.875], [2.555, 1.769, 22.337], [7.805, 3.18, 21.854], [4.307, 2.72, 15.603], [9.555, 5.58, 23.869], [0.807, 5.905, 22.054], [2.834, 9.799, 16.098], [0.806, 8.43, 21.867], [0.972, 3.149, 19.719], [0.805, 9.687, 23.45], [6.056, 7.022, 22.347], [6.054, 3.138, 23.808], [0.517, 3.732, 16.562], [6.223, 7.079, 20.219], [4.192, 1.925, 18.25], [4.307, 5.905, 22.05], [2.555, 8.392, 23.821], [5.078, 8.308, 15.437], [9.359, 2.534, 16.929], [0.885, 7.404, 18.178], [7.682, 4.732, 15.988], [3.533, 5.139, 14.687], [1.379, 10.088, 12.022], [3.476, 0.45, 11.871], [9.933, 0.124, 16.188], [8.395, 7.87, 14.598], [10.013, 7.595, 16.27], [2.614, 0.506, 17.66], [6.986, 3.645, 12.728], [4.662, 10.097, 10.049], [1.01, 10.133, 18.537], [7.411, 7.984, 12.219], [7.437, 0.136, 15.054], [6.822, 8.84, 16.17], [5.662, 0.132, 16.731], [9.616, 5.055, 15.979], [2.137, 6.116, 13.804], [6.257, 1.858, 13.096], [8.903, 1.565, 15.175], [5.763, 4.462, 19.563]]}, "structure_after_r2SCAN": {"cell_angstrom": [10.5, 10.5, 29.0], "elements": "Si O O O O O Si Si Si O O Si O O O O Si O Si O O Si Si O O O Si O O Si O O Si Si O Si O Si O O Si Si Si O O O O O Si O O O O O O O O O Si O O O Si O Si O Si O O O Si O Hf Hf Hf O O O O O O O O O O O O Hf Hf Hf O O Hf Hf Hf O Hf Hf O Hf Hf O O O O O Hf O O O Hf Hf O Hf O O O Hf O Hf O O O O O O O O Hf O O O O O O Hf Hf Hf O Hf O O O O O O O Zr O O Pr O O Pr Zr Zr O O O O Zr O O Zr O Zr O", "tags": "11100010111010010101100000010100011110001100100101010010101101101001010122221122211221111112112221212121112211112111221221111222221221212221112211111111111111111111111", "positions_angstrom": [[9.719, 6.396, 10.805], [9.085, 5.302, 9.768], [7.072, 9.293, 9.933], [1.648, 9.165, 5.503], [3.771, 7.743, 5.125], [7.476, 1.032, 5.766], [3.58, 3.527, 12.102], [8.667, 5.42, 8.179], [3.692, 3.811, 15.866], [8.938, 9.875, 11.936], [6.678, 2.546, 14.969], [5.131, 8.196, 5.912], [2.668, 2.408, 12.753], [7.151, 5.95, 8.059], [3.136, 3.356, 7.068], [7.178, 5.277, 13.682], [9.757, 3.975, 6.156], [9.26, 6.265, 12.397], [4.71, 3.02, 7.04], [6.626, 3.653, 10.788], [1.949, 4.45, 9.181], [0.182, 9.459, 6.119], [2.316, 7.725, 5.821], [6.136, 0.165, 7.788], [9.752, 8.157, 5.781], [8.655, 4.036, 7.345], [6.038, 0.501, 6.228], [4.86, 4.088, 12.9], [9.465, 2.635, 5.351], [2.231, 5.66, 10.245], [4.958, 1.707, 6.102], [1.26, 6.576, 5.402], [10.224, 6.617, 5.966], [7.836, 6.697, 13.17], [-0.002, 4.454, 18.141], [5.632, 2.617, 10.064], [8.701, 2.715, 13.346], [5.891, 5.716, 7.07], [1.317, 1.88, 8.37], [0.708, 3.971, 6.874], [5.938, 10.344, 9.385], [-0.125, 2.761, 13.235], [0.189, 0.71, 8.528], [9.818, 6.382, 7.538], [0.062, 1.586, 12.166], [0.458, 9.828, 7.695], [9.933, 0.17, 5.403], [6.39, 1.21, 10.156], [9.016, 1.282, 6.119], [2.811, 4.957, 11.638], [6.062, 6.858, 5.896], [10.317, 0.358, 9.999], [9.345, 1.273, 7.74], [4.539, 5.926, 7.962], [4.147, 2.684, 10.79], [2.402, 7.455, 7.431], [2.308, 7.671, 14.047], [9.585, 5.311, 5.228], [-0.09, 0.067, 11.578], [3.187, 6.904, 9.749], [4.741, 8.423, 7.483], [0.954, 5.639, 15.777], [3.266, 8.78, 14.773], [5.104, 2.772, 8.584], [8.058, 8.752, 11.073], [5.697, 9.625, 5.405], [1.774, 3.389, 7.939], [0.835, 6.292, 10.804], [5.662, 4.224, 6.47], [0.185, 2.182, 14.757], [3.788, 7.325, 8.238], [9.196, 7.851, 10.328], [3.726, 4.13, 23.168], [7.226, 9.383, 23.186], [5.475, 1.466, 22.071], [7.226, 0.351, 21.794], [1.966, 7.182, 19.909], [0.576, 1.912, 17.657], [5.477, 8.089, 23.555], [3.726, 2.878, 21.583], [7.229, 8.132, 21.601], [3.887, 10.02, 13.863], [0.495, 4.236, 13.183], [5.473, 5.278, 23.6], [5.472, 0.032, 23.607], [3.655, 6.366, 18.094], [7.31, 4.239, 18.035], [3.963, 7.962, 19.439], [5.14, 0.269, 18.408], [5.223, 0.967, 14.654], [5.342, 1.721, 19.976], [3.726, 0.35, 21.786], [5.641, 5.754, 18.014], [1.742, 5.714, 18.116], [3.725, 9.385, 23.183], [0.225, 0.352, 21.787], [0.225, 4.132, 23.173], [9.077, 0.375, 17.973], [3.728, 8.13, 21.599], [7.039, 2.804, 19.384], [7.224, 4.13, 23.171], [2.051, 4.322, 19.634], [1.975, 0.035, 23.604], [8.008, 8.885, 17.479], [8.827, 9.66, 19.698], [7.059, 6.31, 16.592], [1.977, 6.72, 22.08], [8.972, 2.838, 23.546], [2.488, 3.95, 17.003], [3.295, 9.608, 18.579], [3.607, 2.996, 19.494], [0.005, 8.306, 19.552], [8.978, 8.091, 23.556], [7.251, 8.336, 19.422], [9.028, 2.081, 19.724], [5.675, 7.931, 17.898], [7.226, 5.606, 21.788], [8.975, 1.469, 22.075], [5.083, 4.47, 16.451], [8.977, 6.722, 22.081], [1.977, 5.279, 23.601], [8.896, 7.061, 19.894], [5.581, 9.452, 19.871], [7.069, 1.129, 18.239], [1.936, 1.711, 19.99], [1.977, 2.839, 23.539], [0.221, 2.878, 21.589], [8.976, 0.034, 23.608], [1.976, 1.468, 22.069], [7.225, 2.879, 21.586], [3.924, 2.282, 15.444], [8.975, 5.279, 23.601], [0.227, 5.603, 21.787], [2.386, 9.568, 15.937], [0.226, 8.129, 21.599], [0.411, 2.947, 19.453], [0.225, 9.385, 23.182], [5.476, 6.721, 22.079], [5.474, 2.837, 23.54], [0.15, 3.573, 16.273], [5.661, 6.76, 19.969], [3.625, 1.589, 18.016], [3.727, 5.604, 21.782], [1.976, 8.091, 23.553], [4.626, 8.001, 15.268], [8.739, 2.456, 16.57], [0.434, 7.256, 17.923], [7.315, 4.209, 15.961], [3.174, 4.736, 14.638], [1.239, 9.79, 11.933], [3.27, 0.354, 11.698], [9.541, -0.021, 16.102], [7.984, 7.655, 14.498], [9.408, 7.03, 16.229], [2.03, 0.276, 17.453], [6.663, 3.346, 12.754], [4.452, 9.992, 9.874], [0.483, 9.972, 18.478], [7.201, 7.739, 12.063], [7.043, -0.167, 14.818], [6.413, 8.543, 15.936], [5.282, -0.192, 16.504], [9.159, 4.776, 15.612], [1.744, 5.722, 13.891], [5.697, 1.513, 12.827], [8.529, 1.231, 14.935], [5.224, 4.136, 19.304]]}, "notes_on_the_results": {"known_limit": "Where our DFT code holds a lanthanide's 4f shell in the core, it uses pslibrary's PAW files with an added f projector. That projector was set by agreement with VASP, so a repeat in VASP isn't wholly independent. "}, "run_times": ["melt and quench of 2 cells with the learned potential PET-MAD, 64 runs (167 atoms): 2,138 to 7,939 s each on 4 vCPUs (AMD EPYC, Intel Xeon).", "r²SCAN relaxation in our DFT code, 128 runs (167 atoms): 136 to 1,283 s each on 16 vCPUs (AMD EPYC, Intel Xeon).", "HSE06 single point in our DFT code, 4 runs (167 atoms): 531 to 1,352 s each on 16 vCPUs (AMD EPYC, Intel Xeon)."]}